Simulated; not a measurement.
{"formula": "ZrMoN", "space_group": "P4/nmm", "property": "orbital make-up of the electronic states", "method": {"name": "r²SCAN, with Löwdin's projections of the states", "program": "our DFT code", "known_error": "In our tests on 61 crystals, our DFT code and VASP agreed within 0.05 eV on a centre and 1 point on a share nine times in ten, but another choice of orbitals often changes a share by 10 to 60% of itself, and typically moves a centre by 0.1 eV, or by 0.3 for an early metal's d and 0.7 for a metal's p."}, "notes": ["Our DFT code projects the states on free atoms' orbitals, made orthogonal by Löwdin's method, and our own script averages over energy, so counts and shares are approximate.", "A shell's centre is the mean energy of the middle 80% of its filled states, over all its element's atoms, and its marks are the means around their 10% and 90% points. Its count includes its share of the bonds, so a formally empty shell has one too.", "What a shell has below the lowest energy that is counted, as in the 2s bands of N, O and F, is left out, so its count can be short.", "Energies are from the Fermi level, and states are counted down to −12 eV. A shell may have gaps between its marks, so its centre is a mean and needn't be a level. Weight in a distant band can pull a mark far out, and the centre too.", "Densities of states are of both spins, and are converged to about 5%, except beside narrow peaks and in dips. Those at the Fermi level are averaged over about 0.1 eV, so beside a steep edge they take in its tail.", "The rest of the states lies in shells that aren't named, such as most elements' outer s, or in no orbital, as between the atoms. Most metals' empty p shells aren't projected on, so their neighbours' counts and shares take in part of that weight."], "structure": {"origin_choice": 2, "cell": {"a": 3.215, "c": 7.812}, "sites": [["Zr", "2c", 0.25, 0.25, 0.1567], ["Mo", "2c", 0.25, 0.25, 0.5839], ["N", "2c", 0.25, 0.25, 0.8654]], "relaxed_in": "r²SCAN", "starting_structure": "a calculated one from the Alexandria database"}, "values": {"filled_shells": {"Zr 4d": {"electrons_per_atom": 2.5, "centre_eV": -3.6, "lower_mark_eV": -6.1, "upper_mark_eV": -0.6}, "Mo 4d": {"electrons_per_atom": 5.1, "centre_eV": -2.35, "lower_mark_eV": -4.5, "upper_mark_eV": -0.6}, "N 2p": {"electrons_per_atom": 4.1, "centre_eV": -4.91, "lower_mark_eV": -6.3, "upper_mark_eV": -2.7}}, "states_at_the_fermi_level_per_eV_per_atom": 0.39, "mean_states_per_eV_per_atom_in_ranges_from_the_fermi_level": {"−1.5 to 0 eV": 0.57, "−0.3 to 0 eV": 0.47, "0 to 0.3 eV": 0.35, "0 to 1.5 eV": 0.31}, "shares_at_the_fermi_level_percent": {"Mo 4d": 53, "Zr 4d": 32, "N 2p": 9, "the rest": 6}, "states_at_the_fermi_level_per_eV_per_atom_of_its_element": {"Zr 4d": 0.37, "Mo 4d": 0.61, "N 2p": 0.11}}, "ground_state": {"method": "r²SCAN", "program": "our DFT code", "energy_above_hull_meV_per_atom": 27, "magnetic_order": "none"}, "notes_on_the_results": {"notes": ["Within 1.5 eV of the Fermi level the density of states, per eV and atom and averaged over about 0.1 eV, is highest (0.93) at −1.40 eV. Within 1.5 eV of the Fermi level it is lowest (0.25) at +0.75 eV."]}, "run_times": {"this_property": ["Our DFT code, r²SCAN single point with density of states (6 atoms, 605 k-points, 3,600-point k-mesh for the density of states): 13 s on 4 vCPUs (AMD EPYC)."]}}